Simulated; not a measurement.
{"formula": "Ba3InRu2O9", "space_group": "P-3m1", "property": "Mössbauer parameters", "of": {"nucleus": "99Ru"}, "method": {"name": "r²SCAN", "program": "dft", "known_error": "In our tests its isomer shifts missed 11 measured ones by 0.06 mm/s on average, of a range of 1.9."}, "notes": ["The parameters are for atoms at rest. Velocities are for the γ ray of 89.4 keV. The coupling is eQVzz, for the excited level's tabulated quadrupole moment Q of +231 mb (Stone, IAEA, INDC(NDS)-0833, 2021).", "The hyperfine field rests on the calculated magnetic order, leaves out its orbital and dipolar parts, which can be as large, and isn't given as a value. In our tests on two oxides, with parallel spins, it was 0.9 and 2.9 times the measured one.", "The isomer shift is against Ru metal, from the density at the nucleus by a straight line that is fitted to the measured shifts of 11 sites. Four of those are complex ions, which we calculated in salts of our own choice. We haven't compared this nucleus's calculated couplings with measured ones.", "Spin–orbit coupling is left out, which can move the gradients at and beside In. In our tests it moved some heavy elements' by next to nothing, and Bi's in Bi₂Se₃ by over half.", "The gradients are those of the magnetic state, whose order, uneven filling of the orbitals or slight distortion can give a site a gradient or an asymmetry that the structure's symmetry forbids.", "The gradient at Ru depends on how its open d shell is filled, which spin–orbit coupling, left out here, can change. In our tests on four salts of Fe with nearly degenerate d orbitals, the splittings were mostly 1.6 to 3 times too large.", "The remaining notes are on the crystal's structure and ground state.", "Without a U, r²SCAN can turn an insulating oxide or halide with moments into a metal.", "r²SCAN can give a metal moments that are too large, or that the real one lacks, and can choose the wrong order."], "caution": "Some of these results are doubtful; see the notes after them.", "values": {"sites": {"Ru": {"isomer_shift_mm_per_s": -0.2, "quadrupole_coupling_mm_per_s": -0.03, "contact_hyperfine_field_T": null}}}, "structure": {"cell": {"a": 5.76, "c": 7.071}, "sites": [["Ba", "1a", 0, 0, 0], ["Ba", "2d", "1/3", "2/3", 0.3323], ["In", "1b", 0, 0, 0.5], ["Ru", "2d", "1/3", "2/3", 0.8371], ["O", "3e", 0.5, 0, 0], ["O", "6i", 0.1737, 0.8263, 0.6772]], "relaxed_in": "r²SCAN", "starting_structure": "a calculated one from the Alexandria database"}, "ground_state": {"method": "r²SCAN", "program": "dft", "energy_above_hull_meV_per_atom": 18, "magnetic_order": "antiferromagnetic"}, "notes_on_the_results": {"notes": ["At Ru, a coarser mesh of k-points changes the quadrupole coupling by 0.02 mm/s.", "So its gradient, in 10²¹ V/m², isn't given as a value: Vzz = −0.45 along c and η = 0.", "At Ru the calculation gives a contact hyperfine field of size 41.7 T.", "By Löwdin's projections, Ru's d orbitals hold 6.11 electrons, and dxy + dx²−y² − (dxz + dyz)/2 − dz² is −0.02, with z along the axis of Vzz. These counts move charge from anions to cations, so they compare only between sites with like neighbours, and to about 0.03 electron. A positive imbalance makes Vzz more positive, but uneven p orbitals, which aren't counted, often outweigh it.", "The remaining notes are on the crystal's structure and ground state.", "The crystal lies 18 meV per atom above another structure of this formula, a measured one (COD 1528017) in space group P6_3/mmc.", "The ground state leaves out spin–orbit coupling, which is strong on Ru, and can change or remove the moments, and with them the order and any gap."]}, "run_times": {"this_property": ["r²SCAN single point with electric field gradients, 2 runs (30 atoms, spin-polarised): 24 s (144 k-points) and 28 s (243 k-points) on 16 vCPUs (AMD EPYC).", "r²SCAN single point (30 atoms, 288 k-points, spin-polarised): 40 s on 16 vCPUs (AMD EPYC).", "Together these used 25 vCPU-minutes."]}}